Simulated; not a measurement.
{"formula": "CaCrTi(PO4)3", "space_group": "R3c", "property": "refractive index and optical absorption", "method": {"name": "r²SCAN+U by independent particles, moved to HSE06's gap, without excitons, local fields, phonons or spin–orbit coupling", "program": "dft", "known_error": "We have no test on magnets, and in our tests on 54 other crystals with direct gaps over 1.2 eV, it missed the refractive index measured below the gap by 3% on average."}, "notes": ["In a magnet one shift for all transitions is crude, and those within an ion's own shell, which colour many such crystals, are missing.", "The onsets share the error of HSE06's gap. In our tests on 44 magnetic insulators of 3d metals, HSE06 missed the measured gap, mostly an edge of absorption, by 0.7 eV on average, and was usually too wide.", "Coordinates of k are in the reciprocal axes of the conventional cell.", "The remaining notes are on the crystal's structure and ground state.", "In our tests on oxides, the gap in r²SCAN with a U missed measured ones by 0.5 eV on average, and was about as often too wide as too narrow.", "r²SCAN+U can choose the wrong magnetic order, or give one to a crystal that really has none."], "values": {"refractive_index_at_long_wavelengths": 1.76, "electronic_permittivity": 3.09, "refractive_index_at_589_nm": 1.79, "refractive_index_at_589_nm_by_polarisation": {"across c": 1.78, "along c": 1.82}, "birefringence_at_long_wavelengths": 0.036, "birefringence_at_589_nm": 0.038, "abbe_number": 29, "onset_of_direct_absorption_at_1_per_μm_eV": 3.95, "onset_above_band_gap_eV": 0.05, "onset_of_direct_absorption_at_10_per_μm_eV": 4.98, "direct_absorption_at_589_nm_per_μm": 0, "efficiency_of_an_ideal_solar_cell_0.5_μm_thick_by_direct_absorption_percent": 0.0}, "structure": {"cell": {"a": 8.529, "c": 21.72}, "sites": [["Ca", "6a", 0, 0, 0.0003], ["Cr", "6a", 0, 0, 0.1437], ["Ti", "6a", 0, 0, 0.352], ["P", "18b", 0.0007, 0.2894, 0.2477], ["O", "18b", 0.017, 0.2014, 0.1898], ["O", "18b", 0.0289, 0.1894, 0.9145], ["O", "18b", 0.1523, 0.4719, 0.9733], ["O", "18b", 0.166, 0.4801, 0.2501]], "relaxed_in": "r²SCAN+U (U = 1 eV on Cr and 1.4 eV on Ti)", "starting_structure": "a calculated one from the Materials Project"}, "ground_state": {"method": "r²SCAN+U", "program": "dft", "energy_above_hull_meV_per_atom": 0, "magnetic_order": "antiferromagnetic"}, "notes_on_the_results": {"notes": ["Every transition is moved up by 1.33 eV, which makes the least direct gap 3.94 eV, as in HSE06. The band gap in HSE06 is 3.90 eV, and without phonons nothing is absorbed between the two.", "The transition across r²SCAN+U's least direct gap, at the zone-boundary point k = (0, 0.5, 1), is forbidden or nearly so: its Kane energy 2|p|²/m is under 0.01 eV. No transition at that point up to 3.0 eV higher has a mean Kane energy of 1 eV.", "The polarisations' onsets lie close together: their spread, from where one reaches 1 per μm to where all do, is 0.02 eV.", "Up to 11 eV, the mean ε₂, smoothed, has 7 peaks, of which the lowest in energy and the most prominent are 0.71 at 4.2 eV, 2.5 at 5.4 eV, 2.0 at 6.2 eV and 2.1 at 7.5 eV."]}, "run_times": {"this_property": ["HSE06 single point with band energies (36 atoms, 16 k-points, bands at 3 k-points, spin-polarised): 2.1 min on 16 vCPUs (AMD EPYC).", "r²SCAN+U single point with independent-particle optics, 2 runs (36 atoms, 108 k-points, spin-polarised): 86 s (1 k-point for the optics, 85 empty bands) and 69 min (131 empty bands) on 16 vCPUs (AMD EPYC).", "Together these used 19 vCPU-hours."]}}